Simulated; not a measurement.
{"series": "Loss of a proton from Sc(III) with 2 × L, at a net charge of +1", "what_changes": "the ligand L", "about": "These values are gathered from the members' own records, and the series may have further members that aren't given here. A pair of members is compared in the methods that have both. The methods disagree on it if two put it in opposite orders, each by more than any stated margin, and it's otherwise too close to tell if one is within that margin. Signs are counted likewise. A percentage is null where the mean size is within the margin. Agreement between methods doesn't show that they're right.", "quantities": [{"quantity": "pKa, with 12 outer waters", "methods_and_checks": ["Single points in def2-TZVPD and SMD water, with any CCSD(T) in a local approximation (DLPNO) and near its basis limit, on B3LYP-D4's structures and vibrations of the lowest forms that a learned potential proposed, at 25 °C. Any CCSD(T) has ωB97M-V's outer waters. All methods share their arrangements, which scatter by about 6 kJ/mol a solute, so small differences between members may be chance. Against 183 pKa values of complexes and oxoacids that were measured, or follow from measured constants, ωB97M-V's values with 12 outer waters were 1.6 powers of ten off on average (26% of their mean size), with a mean error of −0.3. The other methods' average misses were: PBE0-D3(BJ) 2.2, r²SCAN-D4 2.6, CCSD(T) 2.1 (on 81). Between like-charged cases that differ only in the ion or the ligand, the 1548 changes were off by 55% of their measured mean size, and 90% of the 1221 of a power of ten or more had the right sign. Within one oxidation state, the 563 changes were off by 80% of their measured mean size, and 85% of the 362 of a power of ten or more had the right sign. The check of ωB97M-V, whose marks were 2 powers of ten, 50% and 85%, was missed. "], "members": [{"member": "chloride", "note": "[ScCl₂(H₂O)₅]⁺ ⇌ [ScCl₂(OH)(H₂O)₃] + H₂O + H⁺. Its record lists a doubt.", "ωB97M-V": 6.1, "PBE0-D3(BJ)": 1.9, "r²SCAN-D4": 3.1, "CCSD(T)": 6.3}, {"member": "fluoride", "note": "[ScF₂(H₂O)₄]⁺ ⇌ [ScF₂(OH)(H₂O)₃] + H⁺.", "ωB97M-V": 11.0, "PBE0-D3(BJ)": 10.1, "r²SCAN-D4": 8.9, "CCSD(T)": 11.7}], "agreement": {"margin": 0.5, "all methods": {"on_each_member's_sign": {"agree": 2, "disagree": 0}, "on_each_pair's_order": {"agree": 1, "disagree": 0}}, "PBE0-D3(BJ) against ωB97M-V": {"on_each_member's_sign": {"agree": 2, "disagree": 0}, "on_each_pair's_order": {"agree": 1, "disagree": 0}, "mean_difference": -2.55, "mean_absolute_difference_as_percent_of_the_mean_size": 29.8, "mean_absolute_difference_in_changes_between_members_as_percent_of_their_mean_size": 67.3}, "r²SCAN-D4 against ωB97M-V": {"on_each_member's_sign": {"agree": 2, "disagree": 0}, "on_each_pair's_order": {"agree": 1, "disagree": 0}, "mean_difference": -2.55, "mean_absolute_difference_as_percent_of_the_mean_size": 29.8, "mean_absolute_difference_in_changes_between_members_as_percent_of_their_mean_size": 18.4}, "CCSD(T) against ωB97M-V": {"on_each_member's_sign": {"agree": 2, "disagree": 0}, "on_each_pair's_order": {"agree": 1, "disagree": 0}, "mean_difference": 0.45, "mean_absolute_difference_as_percent_of_the_mean_size": 5.3, "mean_absolute_difference_in_changes_between_members_as_percent_of_their_mean_size": 10.2}}}, {"quantity": "pKa, with no outer waters", "methods_and_checks": ["Single points in def2-TZVPD and SMD water, with any CCSD(T) in a local approximation (DLPNO) and near its basis limit, on B3LYP-D4's structures and vibrations of the lowest forms that a learned potential proposed, at 25 °C. Each species' form was chosen by ωB97M-V, allowing for outer waters, and so needn't be its lowest without them, or in another method. Against 184 pKa values of complexes and oxoacids that were measured, or follow from measured constants, ωB97M-V's values with no outer waters were 3.7 powers of ten off on average (61% of their mean size), with a mean error of −1.6. The other methods' average misses were: PBE0-D3(BJ) 3.7, r²SCAN-D4 3.6, LC-ωPBE-D3(BJ) 3.8, CCSD(T) 4.3 (on 98). Between like-charged cases that differ only in the ion or the ligand, the 1583 changes were off by 91% of their measured mean size, and 87% of the 1256 of a power of ten or more had the right sign. Within one oxidation state, the 564 changes were off by 118% of their measured mean size, and 85% of the 363 of a power of ten or more had the right sign. The check of ωB97M-V, whose marks were 2 powers of ten, 50% and 85%, was missed. "], "members": [{"member": "chloride", "note": "[ScCl₂(H₂O)₅]⁺ ⇌ [ScCl₂(OH)(H₂O)₃] + H₂O + H⁺. Its record lists a doubt.", "ωB97M-V": -1.1, "PBE0-D3(BJ)": 0.6, "r²SCAN-D4": 0.2, "LC-ωPBE-D3(BJ)": 0.6, "CCSD(T)": 0.8}, {"member": "fluoride", "note": "[ScF₂(H₂O)₄]⁺ ⇌ [ScF₂(OH)(H₂O)₃] + H⁺.", "ωB97M-V": 4.4, "PBE0-D3(BJ)": 6.9, "r²SCAN-D4": 5.5, "LC-ωPBE-D3(BJ)": 7.3, "CCSD(T)": 6.7}], "agreement": {"margin": 0.5, "all methods": {"on_each_member's_sign": {"agree": 1, "disagree": 1}, "on_each_pair's_order": {"agree": 1, "disagree": 0}}, "PBE0-D3(BJ) against ωB97M-V": {"on_each_member's_sign": {"agree": 1, "disagree": 1}, "on_each_pair's_order": {"agree": 1, "disagree": 0}, "mean_difference": 2.1, "mean_absolute_difference_as_percent_of_the_mean_size": 76.4, "mean_absolute_difference_in_changes_between_members_as_percent_of_their_mean_size": 14.5}, "r²SCAN-D4 against ωB97M-V": {"on_each_member's_sign": {"agree": 1, "disagree": 0, "too_close_to_tell": 1}, "on_each_pair's_order": {"agree": 1, "disagree": 0}, "mean_difference": 1.2, "mean_absolute_difference_as_percent_of_the_mean_size": 43.6, "mean_absolute_difference_in_changes_between_members_as_percent_of_their_mean_size": 3.6}, "LC-ωPBE-D3(BJ) against ωB97M-V": {"on_each_member's_sign": {"agree": 1, "disagree": 1}, "on_each_pair's_order": {"agree": 1, "disagree": 0}, "mean_difference": 2.3, "mean_absolute_difference_as_percent_of_the_mean_size": 83.6, "mean_absolute_difference_in_changes_between_members_as_percent_of_their_mean_size": 21.8}, "CCSD(T) against ωB97M-V": {"on_each_member's_sign": {"agree": 1, "disagree": 1}, "on_each_pair's_order": {"agree": 1, "disagree": 0}, "mean_difference": 2.1, "mean_absolute_difference_as_percent_of_the_mean_size": 76.4, "mean_absolute_difference_in_changes_between_members_as_percent_of_their_mean_size": 7.3}}}]}